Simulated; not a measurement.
{"formula": "Li2EuGeS4", "space_group": "I-42m", "property": "relaxed structure and ground state", "method": {"name": "PBEsol", "program": "VASP 6.6.1", "in_general": "The crystal is relaxed with density functional theory in VASP, a plane-wave PAW code, using PBEsol, a GGA functional, with spin. DFT starts from a learned potential's guess (PET-MAD or PET-OMat) where that lies near the starting structure, and from the starting structure too where the guess goes far. A few collinear magnetic orders are tried wherever a moment survives, and the relaxation keeps the starting symmetry unless such an order lowers it. All this is at 0 K, for perfectly ordered crystals, without zero-point energy, spin–orbit coupling, a Hubbard U or long-range dispersion forces. VASP gives the energies, forces and stresses, and our own optimiser moves the atoms and the cell, with the stress corrected for the finite cutoff.", "caveats": ["The ground state's runs didn't search the filling of the open d or f shell, so a state of lower energy, perhaps with a gap, may have been missed."]}, "caution": "Some of these results are doubtful; see the notes after them.", "structure": {"cell": {"a": 6.491, "c": 7.46}, "sites": [["Li", "4d", 0, 0.5, 0.25], ["Eu", "2a", 0, 0, 0], ["Ge", "2b", 0, 0, 0.5], ["S", "8i", 0.2001, 0.2001, 0.3311]], "relaxed_in": "PBEsol", "starting_structure": "a measured one from the Crystallography Open Database", "before_relaxation": {"space_group": "I-42m", "cell": {"a": 6.545, "c": 7.696}, "sites": [["Li", "4d", 0, 0.5, 0.25], ["Eu", "2a", 0, 0, 0], ["Ge", "2b", 0, 0, 0.5], ["S", "8i", 0.1964, 0.1964, 0.3364]]}}, "values": {"volume_Å3_per_atom": 19.64, "density_g_per_cm3": 3.87, "formation_energy_eV_per_atom": -1.258, "band_gap_eV": 0.0, "magnetic_order": "ferromagnetic", "net_spin_moment_μB_per_formula_unit": 6.99, "largest_atomic_spin_moment_μB": 6.76}, "measured": ["Measured at an unlisted temperature: a = 6.545 Å and c = 7.696 Å (Aitken et al., Chemistry of Materials, 2001; COD 4000111). The relaxed volume is 4.7% smaller. In the measured cell, the relaxed fractional coordinates put every atom within 0.06 Å of its measured place."], "notes_on_the_results": {"notes": ["Relaxed Li₂EuGeS₄: space group I-42m, 8 atoms in the primitive cell, 19.64 Å³ per atom, 3.87 g/cm³", "Neighbours: Li has 4 S at 2.42 Å [LiS₄, with angles of 94 and 151°]. Eu has 8 S (4 at 3.03 and 4 at 3.08 Å) [EuS₈ triangular dodecahedron]. Ge has 4 S at 2.23 Å [GeS₄ tetrahedron]. S has 1 Ge at 2.23 Å, 2 Li at 2.42 Å and 2 Eu at 3.03 and 3.08 Å. The shortest Li–Li distance is 3.73 Å, Eu–Ge 3.73 Å, Li–Eu 3.74 Å and Li–Ge 3.74 Å.", "Formation energy: −1.258 eV per atom, from bcc Li (space group Im-3m), hcp Eu (space group P6_3/mmc, ferromagnetic in PBEsol; PBEsol puts this form 12 meV per atom lower than bcc Eu), Ge (space group Fd-3m) and orthorhombic S₈ (space group Fddd).", "Magnetism: undecided, since the lowest states are too close to rank with confidence. One has opposed spins and no net moment, and the results here are for another, which is ferromagnetic, with a net moment of 6.99 μB per formula unit (μ₀M = 0.519 T). The pairs that S bridges at over 140° are Eu–S–Eu at 5.91 Å (151°). The moments within atomic spheres, whose radii are about 0.4 of each atom's shortest bond and so grow with it, are Eu 6.76 μB.", "No state is clearly lower than this one, of those found from eight collinear starts. On the structure relaxed from parallel spins, rougher runs with fewer k-points give the states these energies in meV per Eu, by the share of Eu–Eu pairs that are opposed: half at 5.91 Å, all at 6.49 Å and all at 7.46 Å, −1.7; half at 5.91 Å, half at 6.49 Å and all at 7.46 Å, −1.1; half at 5.91 Å, all at 6.49 Å and none at 7.46 Å, −1.0; half at 5.91 Å, none at 6.49 Å and all at 7.46 Å, −0.4; all at 5.91 Å, none at 6.49 Å and none at 7.46 Å, −0.1; parallel, 0. With the full k-points, and relaxed only where that promised a gain, the best other state lies 1.3 meV per Eu lower. That is within these runs' error, and here parallel spins are shown.", "Band gap (PBEsol): none, as the valence and conduction bands overlap, by at least 0.07 eV. The density of states at the Fermi level, averaged over about 0.1 eV, is 0.11 per eV per atom. Its spin polarisation is 80%, in favour of the majority spin. It isn't a half-metal: the majority spin has a gap of 0.08 eV, but the Fermi level lies 0.07 eV above it. But PBEsol puts europium's filled 4f states too high, which often closes a gap, and makes what is said of the two spins unreliable. The electrons here nearly fill whole bands, so the real crystal may well be a semiconductor."], "on_the_method": {"caveats": ["The density of states at the Fermi level, averaged over about 0.1 eV, is 0.11 per eV per atom. Its spin polarisation is 80%, in favour of the majority spin. It isn't a half-metal: the majority spin has a gap of 0.08 eV, but the Fermi level lies 0.07 eV above it. But PBEsol puts europium's filled 4f states too high, which often closes a gap, and makes what is said of the two spins unreliable."]}}, "run_times": {"this_calculation": ["The learned potential PET-OMat, first guess at the structure, which DFT may not use (8 atoms): 9 s on 4 vCPUs (Intel Xeon).", "VASP, PBEsol single point, 10 runs (8 atoms, spin-polarised): from 22 s (3×3×3 k-mesh, light settings) to 91 s (7×7×7 k-mesh) on 16 vCPUs, summing to 7.7 min.", "VASP, PBEsol single point, 6 runs (spin-polarised): from 75 s (16 atoms, 96 k-points, light settings) to 5.6 min (32 atoms, 64 k-points, light settings) on 32 vCPUs, summing to 19 min.", "The learned potential PET-OMat, finite-difference Hessian to precondition DFT's relaxation (8 atoms): 8 s on 4 vCPUs (Intel Xeon).", "VASP, PBEsol relaxation (8 atoms, 75 k-points, spin-polarised, 4 steps): 1.7 min on 16 vCPUs (AMD EPYC).", "VASP, PBEsol single point with band energies (8 atoms, 288 k-points, bands at 358 k-points, spin-polarised): 4.9 min on 16 vCPUs (Intel Xeon).", "Together these used 14 vCPU-hours."]}}